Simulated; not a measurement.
{"material": "amorphous SiO₂/largely crystalline HfO₂ with an oxide layer of 50% Bi and 50% La", "family": "dipole layers between amorphous silica and largely crystalline hafnia", "design": {"dopant": "La", "codopant": "Bi", "share": 50}, "added_cations_1e14_per_cm2": {"Bi": 3.63, "La": 3.63}, "method": "Learned potentials made this structure. NEP89 quenched the two films, and PET-MAD relaxed them, and then, with every mass set to 25 u, melted the middle of the stack at 5000 K, held it at 3200 K for 4.5 ps, cooled it to 1400 K in 9 ps and then to 100 K, and relaxed it. r²SCAN at 500 eV (PAW, Γ point, dipole correction) then relaxed it for up to 12 steps, towards 0.12 eV/Å. Atoms tagged 0 stayed where the potentials put them, and those tagged 2 moved as one body. The undoped stacks' and crystalline oxides' values were calculated beforehand in the DFT code, with the same PAW files. A threshold shift is the vacuum step of a blank, which is the same stack with a layer of HfO₂, less this stack's.", "check_against_measurements": "This method missed its check: for six elements, differences between mean shifts were 0.32 V off, where 0.25 was allowed and predicting no change gives 0.44. That supports a large change's direction, and not its size. The other quantities are unchecked. No measured shift was compared for Bi.", "limits": "There is no silicon channel, gate metal or fixed charge, and the layer was put at the interface by hand. The potentials have no explicit long-range electrostatics. PET-MAD's energies favour large dipoles more than r²SCAN's do, so it probably exaggerates differences between layers. The slab's free faces can set its gap. The melt's height is fixed by an assumed volume for each oxide, which the added thickness mostly repeats.", "note": "This is one small glass. Its step scatters from glass to glass by 0.6 to 1.2 V, depending on the layer, so only the mean of many is a prediction. A state's shares are as the DFT code divides it among the atoms, and another division would give other shares.", "zero_of_the_shifts": "The blank only adds HfO₂ to HfO₂, which should shift nothing, yet its vacuum step lies 0.26 ± 0.05 V from that of the stack with no layer, for an unknown cause. So the zero of these shifts is unsure by about that much, and those from the blank were mostly more negative than the measured ones.", "threshold_shift_of_all_cells_V": {"mean": -0.727, "standard_error": 0.077, "cells": 128, "mean_from_the_stack_with_no_layer": -0.463}, "r2SCAN": {"vacuum_step_hafnia_less_silica_eV": -0.138, "slab_gap_eV": 3.686, "highest_filled_state_shares": {"O": 0.93, "Si": 0.0, "Hf": 0.03, "Bi": 0.03, "La": 0.01}, "lowest_empty_state_shares": {"O": 0.49, "Si": 0.03, "Hf": 0.1, "Bi": 0.34, "La": 0.05}, "threshold_shift_V": -0.964, "largest_force_left_eV_per_angstrom": 0.174, "dopants": {"Bi": {"effective_coordination_number": 3.78, "oxygen_bond_angstrom": 2.2, "share_of_its_oxygens_on_Si": 0.18, "share_of_its_oxygens_on_Hf": 0.82}, "La": {"effective_coordination_number": 5.34, "oxygen_bond_angstrom": 2.416, "share_of_its_oxygens_on_Si": 0.39, "share_of_its_oxygens_on_Hf": 0.61}}, "Si_O_Si_bridges": 44, "oxygens_on_one_Si": 8, "O_O_bonds": 0}, "structure_from_the_learned_potentials": {"cell_angstrom": [10.5, 10.5, 30.0], "elements": "O Si O Si O O Si Si O Si O Si O O O O Si O O O O Si Si O O O Si O O O O O Si O O O O Si O O O O Si O O Si Si Si O O O Si O O Si O O O O O O Si Si O O O O O Si Si Si Si O O O O O Hf O Hf O Hf O O O O Hf O O O Hf O O O Hf Hf O O O O O Hf O O O Hf O O O O O Hf Hf Hf Hf Hf Hf O O Hf O O O O Hf Hf O Hf O O Hf O Hf O O O O Hf Hf Hf O O O O O O Bi Bi O Bi O Bi O La O La O O La O O O La O", "tags": "11000111100000111010100001100110101010001001010000001100100111111111110012121112111122121221121111122122122212211212212221221212222211112212121111111111111111111111", "positions_angstrom": [[2.046, 5.812, 20.857], [6.194, 2.736, 11.267], [5.775, 4.204, 5.681], [0.482, 7.724, 6.324], [7.397, 4.171, 7.691], [2.641, 3.708, 10.09], [5.721, 10.282, 11.136], [1.189, 8.68, 12.107], [3.269, 5.412, 12.13], [7.151, 4.893, 6.244], [1.87, 5.605, 8.56], [2.647, 4.184, 8.57], [4.549, 8.046, 6.582], [10.038, 4.964, 7.556], [6.835, 2.699, 9.781], [6.115, 5.723, 10.99], [5.996, 6.933, 9.971], [0.224, 9.252, 5.78], [7.429, 7.732, 9.984], [6.677, 8.81, 7.695], [6.038, 1.218, 11.825], [1.114, 0.074, 6.233], [10.056, 5.0, 5.925], [2.691, 8.866, 8.485], [0.391, 0.531, 7.601], [0.751, 10.158, 11.708], [3.225, 3.914, 11.589], [0.072, 7.45, 7.9], [1.223, 1.496, 5.451], [10.16, 5.883, 10.04], [10.32, 2.087, 12.268], [8.544, 4.627, 5.42], [3.435, 8.868, 9.958], [0.797, 4.043, 5.444], [4.709, 3.294, 11.462], [3.434, 2.932, 5.736], [6.754, 10.196, 9.884], [5.918, 7.465, 7.213], [4.088, 4.281, 7.835], [10.306, 6.548, 5.442], [2.668, 10.453, 15.276], [8.363, 1.619, 7.786], [0.286, 5.98, 8.58], [0.346, 4.746, 12.321], [2.669, 10.062, 6.286], [7.054, 5.318, 12.295], [9.507, 0.617, 8.408], [7.537, 9.067, 9.041], [5.611, 6.534, 8.506], [2.092, 7.518, 6.272], [8.942, 9.605, 8.513], [4.738, 3.371, 6.638], [8.75, 10.372, 12.143], [9.821, 1.081, 9.936], [7.131, 2.637, 8.176], [1.788, 3.089, 7.698], [8.533, 5.963, 12.084], [5.706, 2.26, 7.409], [6.842, 6.506, 6.276], [6.398, 6.195, 13.455], [4.183, 10.234, 10.443], [9.961, 0.689, 11.518], [2.474, 8.856, 15.089], [4.632, 7.775, 10.303], [0.04, 7.507, 12.044], [2.285, 2.99, 12.56], [5.862, 9.123, 12.248], [7.181, 4.62, 19.284], [0.714, 3.256, 12.946], [10.089, 5.967, 11.635], [1.808, 2.898, 6.06], [3.081, 8.616, 6.92], [7.233, 10.473, 18.8], [1.99, 9.031, 24.576], [3.931, 5.444, 18.909], [5.49, 9.029, 24.572], [5.242, 0.155, 20.873], [9.143, 9.431, 19.259], [9.196, 0.06, 20.928], [3.741, 2.632, 24.138], [1.966, 0.159, 20.794], [3.585, 1.395, 20.457], [4.454, 2.84, 19.39], [6.411, 5.687, 16.418], [3.743, 4.101, 22.747], [7.243, 4.1, 22.756], [4.51, 2.071, 17.453], [1.999, 6.588, 24.52], [8.705, 6.177, 17.604], [0.24, 4.104, 22.759], [7.24, 2.627, 24.142], [4.32, 2.692, 15.499], [3.601, 8.171, 19.064], [8.99, 6.587, 24.527], [3.965, 6.648, 20.475], [0.187, 1.507, 20.41], [4.01, 0.364, 18.626], [0.487, 8.227, 19.323], [5.789, 7.791, 20.357], [1.994, 3.78, 24.568], [7.245, 1.375, 22.556], [7.27, 6.269, 20.489], [3.749, 6.629, 22.562], [0.233, 1.378, 22.561], [2.561, 2.63, 17.56], [5.493, 5.218, 23.044], [0.238, 9.35, 22.762], [7.244, 6.628, 22.565], [0.063, 0.384, 18.684], [3.739, 9.349, 22.755], [8.989, 3.778, 24.576], [2.342, 4.202, 18.747], [0.123, 6.439, 20.295], [3.742, 7.88, 24.148], [7.608, 4.396, 17.381], [0.24, 7.883, 24.155], [8.991, 5.219, 23.052], [5.403, 0.455, 16.326], [5.492, 1.335, 24.508], [7.241, 7.88, 24.152], [3.74, 1.374, 22.556], [0.565, 5.226, 18.786], [7.243, 9.347, 22.758], [5.492, 6.585, 24.521], [7.372, 10.464, 16.63], [0.239, 2.631, 24.146], [1.836, 2.744, 20.228], [5.492, 10.463, 23.039], [0.243, 6.63, 22.57], [8.989, 9.031, 24.58], [1.989, 10.467, 23.045], [5.488, 3.777, 24.568], [7.664, 7.417, 16.423], [8.662, 7.69, 20.094], [2.361, 5.264, 16.847], [6.044, 8.316, 17.544], [1.989, 1.339, 24.512], [8.989, 10.467, 23.046], [5.436, 9.384, 19.189], [1.994, 5.22, 23.046], [8.641, 1.137, 15.771], [8.987, 1.336, 24.519], [9.052, 5.357, 20.998], [8.731, 9.004, 17.287], [0.46, 3.358, 14.518], [2.384, 8.309, 11.07], [7.137, 2.384, 19.965], [1.904, 9.51, 18.342], [5.458, 5.389, 21.034], [4.446, 0.954, 14.496], [9.19, 2.615, 19.766], [10.475, 2.064, 16.197], [1.8, 8.543, 13.594], [4.203, 6.614, 16.929], [3.888, 8.048, 14.951], [8.105, 8.46, 13.236], [9.01, 7.086, 14.972], [1.674, 8.182, 16.327], [4.363, 7.201, 12.849], [7.12, 3.698, 12.233], [9.407, 3.778, 16.699], [6.602, 2.575, 17.67], [0.232, 5.88, 16.37], [7.138, 9.088, 15.159]]}, "structure_after_r2SCAN": {"cell_angstrom": [10.5, 10.5, 30.0], "elements": "O Si O Si O O Si Si O Si O Si O O O O Si O O O O Si Si O O O Si O O O O O Si O O O O Si O O O O Si O O Si Si Si O O O Si O O Si O O O O O O Si Si O O O O O Si Si Si Si O O O O O Hf O Hf O Hf O O O O Hf O O O Hf O O O Hf Hf O O O O O Hf O O O Hf O O O O O Hf Hf Hf Hf Hf Hf O O Hf O O O O Hf Hf O Hf O O Hf O Hf O O O O Hf Hf Hf O O O O O O Bi Bi O Bi O Bi O La O La O O La O O O La O", "tags": "11000111100000111010100001100110101010001001010000001100100111111111110012121112111122121221121111122122122212211212212221221212222211112212121111111111111111111111", "positions_angstrom": [[1.939, 6.223, 20.889], [6.194, 2.766, 11.273], [5.775, 4.204, 5.681], [0.482, 7.724, 6.324], [7.397, 4.171, 7.691], [2.65, 3.696, 10.087], [5.734, 10.306, 11.13], [1.141, 8.81, 12.069], [3.287, 5.495, 12.025], [7.151, 4.893, 6.244], [1.87, 5.605, 8.56], [2.647, 4.184, 8.57], [4.549, 8.046, 6.582], [10.038, 4.964, 7.556], [6.816, 2.728, 9.774], [6.135, 5.748, 11.001], [5.991, 6.943, 9.976], [0.224, 9.252, 5.78], [7.43, 7.731, 9.966], [6.677, 8.81, 7.695], [6.058, 1.241, 11.812], [1.114, 0.074, 6.233], [10.056, 5.0, 5.925], [2.691, 8.866, 8.485], [0.391, 0.531, 7.601], [0.776, 10.237, 11.45], [3.227, 3.969, 11.583], [0.072, 7.45, 7.9], [1.223, 1.496, 5.451], [10.146, 5.901, 10.035], [10.392, 2.189, 12.158], [8.544, 4.627, 5.42], [3.438, 8.885, 9.978], [0.797, 4.043, 5.444], [4.705, 3.315, 11.504], [3.434, 2.932, 5.736], [6.775, 10.21, 9.882], [5.918, 7.465, 7.213], [4.088, 4.281, 7.835], [10.306, 6.548, 5.442], [2.617, 10.836, 15.119], [8.363, 1.619, 7.786], [0.286, 5.98, 8.58], [0.365, 4.842, 12.33], [2.669, 10.062, 6.286], [7.073, 5.355, 12.313], [9.507, 0.617, 8.408], [7.537, 9.067, 9.041], [5.611, 6.534, 8.506], [2.092, 7.518, 6.272], [8.942, 9.605, 8.513], [4.738, 3.371, 6.638], [8.846, 10.457, 12.212], [9.75, 1.155, 9.907], [7.131, 2.637, 8.176], [1.788, 3.089, 7.698], [8.54, 6.033, 12.122], [5.706, 2.26, 7.409], [6.842, 6.506, 6.276], [6.383, 6.187, 13.484], [4.207, 10.256, 10.42], [9.993, 0.78, 11.475], [2.363, 9.247, 15.001], [4.626, 7.783, 10.298], [0.037, 7.592, 11.993], [2.302, 3.115, 12.637], [5.887, 9.136, 12.227], [7.027, 4.92, 19.416], [0.697, 3.344, 12.957], [10.085, 6.044, 11.635], [1.808, 2.898, 6.06], [3.081, 8.616, 6.92], [7.063, 10.914, 18.849], [1.872, 9.452, 24.639], [3.767, 5.878, 18.957], [5.372, 9.45, 24.635], [5.082, 0.556, 20.943], [8.946, 9.862, 19.355], [9.048, 0.53, 20.998], [3.623, 3.053, 24.201], [1.836, 0.539, 20.784], [3.456, 1.875, 20.529], [4.492, 3.22, 19.543], [6.039, 6.214, 16.512], [3.625, 4.522, 22.81], [7.125, 4.521, 22.819], [4.371, 2.571, 17.535], [1.881, 7.01, 24.583], [8.062, 6.822, 18.105], [0.122, 4.525, 22.822], [7.122, 3.048, 24.205], [4.044, 3.21, 15.592], [3.421, 8.642, 19.231], [8.872, 7.008, 24.59], [3.888, 7.064, 20.541], [0.045, 1.946, 20.485], [3.851, 0.851, 18.665], [0.287, 8.524, 19.108], [5.736, 8.186, 20.232], [1.876, 4.201, 24.631], [7.126, 1.796, 22.619], [7.207, 6.697, 20.44], [3.631, 7.051, 22.625], [0.115, 1.799, 22.624], [2.46, 3.183, 17.778], [5.375, 5.64, 23.107], [0.12, 9.771, 22.825], [7.125, 7.049, 22.628], [-0.107, 0.761, 18.794], [3.621, 9.771, 22.818], [8.87, 4.2, 24.639], [2.072, 4.765, 18.902], [-0.039, 6.947, 20.483], [3.624, 8.302, 24.212], [7.291, 4.93, 17.448], [0.122, 8.304, 24.218], [8.872, 5.641, 23.115], [5.279, 1.022, 16.316], [5.374, 1.757, 24.571], [7.123, 8.301, 24.215], [3.621, 1.796, 22.619], [0.227, 5.654, 19.002], [7.125, 9.768, 22.82], [5.374, 7.007, 24.584], [7.214, 10.965, 16.673], [0.121, 3.053, 24.209], [1.72, 3.182, 20.35], [5.374, 10.884, 23.102], [0.125, 7.052, 22.633], [8.87, 9.452, 24.643], [1.871, 10.888, 23.108], [5.37, 4.199, 24.632], [7.248, 7.937, 16.582], [8.662, 8.214, 20.433], [1.951, 5.829, 17.063], [5.674, 8.942, 17.468], [1.871, 1.761, 24.576], [8.871, 10.888, 23.108], [5.252, 9.869, 19.262], [1.876, 5.641, 23.109], [8.544, 1.666, 15.969], [8.869, 1.758, 24.582], [8.928, 5.779, 21.063], [8.495, 9.421, 17.392], [0.339, 3.35, 14.499], [2.434, 8.376, 11.165], [7.015, 2.81, 20.027], [1.759, 10.047, 18.507], [5.386, 5.857, 21.089], [4.294, 1.53, 14.495], [9.104, 3.032, 19.74], [10.218, 2.821, 16.439], [1.484, 8.888, 13.64], [3.818, 7.169, 17.014], [3.711, 8.338, 14.802], [8.062, 8.638, 13.37], [8.705, 7.429, 15.266], [1.659, 8.665, 16.347], [4.388, 7.222, 12.891], [7.129, 3.729, 12.229], [9.086, 4.598, 16.634], [6.44, 3.077, 17.674], [-0.102, 6.845, 16.932], [7.043, 9.579, 15.187]]}, "run_times": ["melt and quench of 2 cells with the learned potential PET-MAD, 64 runs (164 atoms): 2,328 to 7,603 s each on 4 vCPUs (AMD EPYC, Intel Xeon).", "r²SCAN relaxation, 128 runs (164 atoms): 131 to 1,027 s each on 16 vCPUs (AMD EPYC, Intel Xeon).", "HSE06 single point, 4 runs (164 atoms): 417 to 1,067 s each on 16 vCPUs (AMD EPYC, Intel Xeon)."]}